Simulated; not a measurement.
{"formula": "BaCN2", "space_group": "R-3c", "property": "spin–orbit splittings at the band edges", "method": {"name": "r²SCAN with spin–orbit coupling", "program": "dft", "known_error": "In our tests on 11 semiconductors with no atom heavier than tellurium, r²SCAN's split-off energies were typically 5% under the measured ones (in Carrier and Wei, arXiv:cond-mat/0403409), while its gaps are usually too narrow, and its spin splittings have had only one test against measurement (Sakano et al., arXiv:1205.3005)."}, "notes": ["The bands, and so the gap, were made self-consistent with spin–orbit coupling, with no atom moved.", "The crystal has an inversion, which with time reversal keeps every level twofold, so no band's spins are split.", "The remaining notes are on the crystal's structure and ground state.", "A real form can lie above another if it is made at high pressure or temperature. DFT can also misrank two forms, as r²SCAN puts rutile above anatase, and hcp Co above bcc.", "The gap in r²SCAN is typically 20 to 30% too narrow, by our tests."], "structure": {"cell": {"a": 14.881, "c": 7.521}, "sites": [["Ba", "18e", 0.2084, 0, 0.25], ["C", "18e", 0.7829, 0, 0.25], ["N", "36f", 0.0465, 0.2392, 0.8931]], "relaxed_in": "r²SCAN", "starting_structure": "a calculated one from the Materials Project"}, "values": {"r²SCAN_gap_without_the_coupling_eV": 2.58, "r²SCAN_gap_with_the_coupling_eV": 2.58, "valence_top_at": "Γ", "conduction_bottom_at": "Γ", "valence_spin_splitting_meV": 0, "valence_spin_splitting_coefficient_α_eV_Å": 0, "conduction_spin_splitting_meV": 0, "conduction_spin_splitting_coefficient_α_eV_Å": 0}, "ground_state": {"method": "r²SCAN", "program": "dft", "energy_above_hull_meV_per_atom": 53, "magnetic_order": "none"}, "notes_on_the_results": {"notes": ["Without the coupling, neither edge is a threefold level that lies clear of the other bands, so no split-off energy is given.", "The remaining notes are on the crystal's structure and ground state.", "The crystal lies 53 meV per atom above another structure of this formula, one from our own calculations in space group I4/mcm."]}, "run_times": {"this_property": ["r²SCAN+SOC single point with band energies (24 atoms, 3×3×3 k-mesh, with a search for the band edges): 4.4 min on 16 vCPUs (AMD EPYC)."]}}